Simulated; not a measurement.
{"formula": "ScAg2", "space_group": "I4/mmm", "property": "optical response and colour of a metal", "method": {"name": "r²SCAN", "program": "dft", "known_error": "In our tests on 21 metals, its reflectance near 633 nm missed the measured one by 4 percentage points in the median, but by 19 to 28 in copper, TiN and AuAl₂, and in an earlier test by 38 in VN."}, "notes": ["The spectrum is that of independent particles, without local fields or spin–orbit coupling. The free electrons' damping isn't calculated, but taken as 0.1 eV. The transitions between bands are smeared by 0.1 eV, and their lifetimes, which would smooth peaks and dips, are left out.", "A reflectance is a flat surface's at normal incidence, and the colour is that of its mirror reflection in daylight. They and ε are means over polarisations. The film is free-standing and has that mean ε, and the sunlight is AM1.5G. The sphere is far smaller than the wavelength, and a value for a range is a mean over photon energy.", "r²SCAN puts the filled d bands of Ag too high, so any transitions from them begin too low, in a true metal by some tenths of an eV.", "The lowest plasmon is taken as the first energy at which ε₁ rises through zero with an ε₂ under 2, or under 5 if that zero is sharp. The strongest peak of energy loss can lie far higher. Over 8 eV ε₁ often grazes zero, so the plasmon can be many eV wide, and another zero could have counted. Its energy hasn't been tested against measurement."], "values": {"unscreened_plasma_energy_of_free_electrons_eV": 4.42, "least_unscreened_plasma_energy_over_polarisations_eV": 4.13, "polarisation_of_plasmon_and_onset": "none, as they are those of the mean ε", "lowest_plasmon_eV": 10.46, "interband_onset_eV": null, "reflectance_percent": {"450 nm": 40, "550 nm": 60, "633 nm": 49, "650 nm": 49}, "permittivity_at_633_nm": {"ε1": 3.8, "ε2": 19}, "interband_ε2": {"0.5 eV": 11, "0.75 eV": 11, "1 eV": 15, "1.25 eV": 21, "1.5 eV": 17, "2 eV": 19, "3 eV": 8.6, "5 eV": 7.2}, "colour_CIELAB": {"L*": 79, "a*": -12, "b*": 14, "C*": 19}, "sunlight_absorbed_by_an_opaque_piece_percent": 49, "daylight_through_a_10_nm_film_percent": 25, "width_of_hyperbolic_range_eV": 0.0, "absorption_of_a_small_sphere_in_water_um2_per_um3": {"400 to 700 nm": 21, "700 to 1350 nm": 6.7}, "mean_interband_ε2_from_800_to_2500_nm": 15}, "structure": {"cell": {"a": 3.535, "c": 8.911}, "sites": [["Sc", "2a", 0, 0, 0], ["Ag", "4e", 0, 0, 0.3331]], "relaxed_in": "r²SCAN", "starting_structure": "a calculated one from the Materials Project"}, "ground_state": {"method": "r²SCAN", "program": "dft", "energy_above_hull_meV_per_atom": 0, "magnetic_order": "none"}, "notes_on_the_results": {"notes": ["The free electrons' plasma energy is 4.42 eV (4.6 across c and 4.1 along c). The mean ε₁ first rises through zero at 0.91 eV, but with an ε₂ of 16 that is too damped to count as a plasmon. The lowest zero that is sharp, or has little loss, is the plasmon at 10.46 eV.", "Up to 8 eV, the mean ε₂ of the transitions between bands has local peaks of 21 at 1.3 eV, 22 at 2.1 eV, 14 at 4.0 eV and 9.3 at 5.8 eV. It is already over 1 at 0.3 eV, the lowest energy that is looked at, so no onset is given. A clear window, in which it stays under 1 just above the plasmon, is looked for only where the plasmon lies under 5 eV.", "At 633 nm, by axis, ε is 5.1 + 16i across c and 1.2 + 25i along c. Depending on the polarisation, it reflects 46% across c and 57% along c, a contrast of 11 points.", "Between 0.5 and 5 eV, a small sphere of it in water absorbs with its most prominent peak at 2.72 eV, where its cross-section for each volume is 34 μm² per μm³ and ε is −2.7 + 5.6i for the polarisation that absorbs most. By 5 eV that cross-section has risen further, to 64. The sphere's plasmon needs ε₁ near −3.5 and a small ε₂.", "From 2.64 eV to 2.89 eV, ε₁ is negative for one polarisation and positive for another, and that is the widest of several such stretches. But to count as hyperbolic it has to be larger in size than ε₂ in both, and no such range is 0.05 eV wide. Within that stretch it comes nearest at 2.83 eV, where ε is 1.6 + 9.5i across c and −0.93 + 5.2i along c."]}, "run_times": {"this_property": ["r²SCAN single point with independent-particle optics (3 atoms, 1,125 k-points, 22 empty bands): 47 s on 4 vCPUs (AMD EPYC)."]}}